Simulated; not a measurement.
{"material": "amorphous Zn₅₀Ge₂₅W₂₀Al₅ oxide", "nominal_atomic_percent": {"Al": 1.87, "Ge": 9.35, "O": 62.62, "W": 7.48, "Zn": 18.69}, "how_its_cells_were_made": "The learned potential PET-MAD-S 1.6 cooled 6 melts of about 101 atoms (starting temperature 3000 to 3400 K) at 66 to 75 K/ps, with its pressure corrected to DFT's, to 45% of their starting temperature, and then to 300 K in a few ps. VASP, in r²SCAN+rVV10 without spin, then relaxed each glass's atoms and volume at 0 K. Springs kept the hot anions from pairing. So fast a quench leaves more disorder than a real glass has, and the composition may really crystallise or unmix.", "cell": "Number 5 of 6. One cell's values scatter about the glass's.", "atoms_in_the_cell": {"Al": 2, "Ge": 10, "O": 63, "W": 7, "Zn": 19}, "structure": {"method": "A learned potential's quench, last relaxed in r²SCAN+rVV10 by our DFT code.", "cubic_cell_side_angstrom": 10.973, "positions_angstrom": {"Al": [[10.24, 5.39, 9.4], [10.0, 1.9, 6.34]], "Ge": [[3.69, 5.11, 0.36], [7.41, 7.24, 5.62], [10.21, 3.63, 3.57], [5.8, 1.27, 10.67], [1.9, 8.79, 5.42], [0.81, 4.37, 1.07], [4.24, 4.96, 3.31], [5.69, 1.4, 6.39], [6.58, 9.44, 9.08], [10.21, 7.94, 7.28]], "O": [[4.28, 6.78, 2.87], [6.36, 4.1, 7.91], [0.85, 8.07, 6.6], [8.64, 4.36, 9.25], [9.44, 0.24, 6.11], [10.65, 5.01, 4.56], [6.68, 1.63, 7.82], [8.94, 3.17, 6.91], [2.71, 1.7, 1.67], [0.58, 1.1, 10.55], [6.47, 8.69, 5.42], [4.53, 4.37, 1.68], [3.15, 6.81, 0.41], [7.43, 10.15, 7.75], [7.71, 8.2, 9.58], [0.76, 5.97, 1.73], [2.91, 3.83, 8.29], [5.03, 8.73, 8.65], [3.61, 8.78, 5.69], [4.78, 5.23, 9.99], [6.15, 2.92, 5.59], [2.26, 4.09, 0.14], [0.5, 3.18, 2.37], [0.46, 1.56, 7.36], [7.76, 7.15, 3.7], [6.38, 10.64, 10.39], [8.22, 8.75, 1.14], [7.09, 2.48, 10.31], [3.2, 6.66, 8.15], [5.57, 9.19, 2.74], [2.09, 10.81, 8.31], [0.27, 4.16, 8.44], [1.47, 5.42, 6.41], [3.88, 0.21, 3.68], [10.24, 9.16, 8.57], [1.57, 10.57, 5.54], [0.97, 6.24, 9.5], [6.19, 0.28, 5.2], [9.21, 1.56, 8.92], [5.56, 1.34, 1.49], [8.96, 8.13, 6.03], [10.28, 8.07, 2.78], [0.34, 10.93, 2.73], [7.19, 5.55, 1.13], [5.46, 7.93, 0.31], [4.25, 4.77, 6.21], [4.21, 3.01, 3.76], [7.83, 5.44, 5.64], [9.52, 6.48, 10.64], [9.9, 6.29, 7.76], [4.43, 1.9, 9.88], [2.59, 5.07, 3.84], [4.05, 0.98, 6.88], [0.47, 8.99, 0.17], [5.79, 5.11, 4.17], [2.16, 2.26, 5.68], [8.78, 3.97, 2.65], [6.06, 6.59, 6.73], [10.48, 4.05, 10.92], [10.22, 2.23, 4.61], [1.57, 8.14, 3.86], [3.0, 9.22, 1.57], [8.56, 10.12, 3.71]], "W": [[6.0, 4.67, 6.18], [1.93, 5.31, 8.12], [8.62, 8.56, 2.84], [4.14, 1.6, 2.65], [2.15, 0.82, 6.79], [4.45, 8.21, 1.78], [7.93, 2.82, 8.66]], "Zn": [[7.33, 5.25, 3.0], [4.38, 7.21, 9.68], [0.77, 1.24, 1.44], [7.74, 10.18, 5.76], [1.07, 10.35, 9.89], [1.0, 6.29, 3.68], [0.26, 2.45, 9.32], [7.33, 7.0, 0.01], [9.62, 8.4, 10.41], [2.46, 4.04, 5.41], [4.7, 3.55, 9.03], [5.03, 9.76, 4.58], [1.05, 9.27, 2.18], [1.2, 7.21, 0.21], [9.23, 10.74, 8.09], [10.21, 0.22, 4.19], [4.57, 7.8, 6.99], [9.68, 4.95, 6.33], [8.81, 4.73, 0.69]]}}, "density": {"method": "The volume that VASP's r²SCAN+rVV10 gave after the learned potential's quench.", "known_error": "It was 4% from the measured density (root mean square) in 45 oxide glasses and dense films.", "g_per_cm3": 5.43}, "thermal_conductivity": {"method": "Calculated by the harmonic theory of Allen and Feldman, in r²SCAN+rVV10 without spin, by our plane-wave PAW DFT code. That relaxed the cell's atoms again at its volume, to 0.003 eV/Å, and found its force constants by perturbation theory, at 500 eV and Γ. They were interpolated to 4×4×4 wavevectors, with the long-ranged forces of the Born charges. A mode's diffusivity sums its couplings to the others by the heat flux, and we gave that sum's delta function a Gaussian's standard deviation of 1 meV, which is four spacings of the lower half of the modes. The modes have Bose–Einstein statistics, and the structure is frozen at every temperature. Anharmonicity, the long free paths of sound waves, any electrons' heat and a film's interfaces are left out.", "known_error": "It usually reads low, and it failed its check on films. For about 55 bulk oxide glasses at room temperature, it gave a median 0.8 of the measured value, and 0.65 to 1.1 for eight in ten. About a quarter of those were measured as diffusivities, which we multiplied by our own heat capacities. For 19 oxide and nitride films the median was 0.8 too, but that range was 0.5 to 1.6, and it predicted the changes between one laboratory's films no better than assuming none. In–Zn and In–Ga–Zn oxides read 0.45 to 0.75, and no oxide of Hf or Zr could be checked. Other temperatures are nearly unchecked, and the cold values can be much lower still, as Si₃N₄'s was at 100 K.", "at_300_k_w_per_m_k": 0.64, "along_x_y_and_z_at_300_k_w_per_m_k": [0.631, 0.642, 0.646], "by_temperature_w_per_m_k": {"100 K": 0.381, "150 K": 0.488, "200 K": 0.557, "250 K": 0.605, "300 K": 0.64, "400 K": 0.685, "500 K": 0.711, "600 K": 0.727}}, "dielectric_response": {"method": "Perturbation theory in r²SCAN+rVV10 by our DFT code, on a shifted 2×2×2 mesh, with the ions' part from the harmonic modes at Γ. One soft mode can dominate that part in a cell.", "known_error": "These weren't themselves checked against measurements. In 356 oxide cells both constants were a median 2% above those of a method in VASP, whose static constant erred by about 25% against measured oxides. That one was 1.6 to 1.8 times too high for five of nine films with much La or Zr, and only 0.4 to 0.6 of the four highest measured constants, those of Nb₂O₅, SrTa₂O₆, LaLuO₃ and a bismuth borate.", "electronic_dielectric_constant": 3.62, "static_dielectric_constant": 11.3, "mean_born_charges_e": {"Al": 3.0, "Ge": 3.55, "O": -1.9, "W": 5.12, "Zn": 2.24}}, "run_times": ["r²SCAN+rVV10 relaxation, perturbation theory with a field and Allen–Feldman sums in our DFT code (101 atoms): 614 s on 16 vCPUs (AMD EPYC)."]}